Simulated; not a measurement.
{"material": "β-Al₀.₇₅Ga₁.₂₅O₃/β-Al₀.₇₅In₀.₂₅GaO₃ on β-Al₀.₇₅Ga₁.₂₅O₃(001)", "family": "junctions of β-Ga₂O₃'s alloys", "design": {"substrate": "beta-Al0.75Ga1.25O3", "face": "001", "first": "beta-Al0.75Ga1.25O3", "second": "beta-Al0.75In0.25GaO3"}, "junction": "β-Al₀.₇₅Ga₁.₂₅O₃/β-Al₀.₇₅In₀.₂₅GaO₃ on β-Al₀.₇₅Ga₁.₂₅O₃(001)", "structure": "β-gallia", "substrate": "β-Al₀.₇₅Ga₁.₂₅O₃", "face": "(001)", "method": {"program": "dft", "version": "0.2.0 for most permittivities and relaxations of superlattices", "settings": "PAW at 520 eV. Each layer is relaxed in r²SCAN as a strained bulk crystal. Its band edges are those of a dielectric-dependent hybrid, which is PBE0 with its share of exact exchange set once to the inverse of the layer's electronic permittivity in r²SCAN. r²SCAN adds the shifts from a finer k-mesh and from spin–orbit coupling. The potentials at the atoms of an r²SCAN superlattice line up the two layers, whose middles are held while the interfaces relax, and the barriers are the mean of its two interfaces'."}, "check_against_measurements": {"summary": "The barrier for electrons was compared with 10 measured junctions of β-(Al,Ga)₂O₃ on β-Ga₂O₃ (Bhuiyan et al., 2020, 2021 and 2023; Wakabayashi et al., 2018), each a valence offset from photoemission plus measured gaps, with up to 52% Al, which was rounded to eighths. Its mean error was 0.07 eV in a value and 0.12 eV in a change between two junctions, but nine of the ten come from one laboratory and are uncertain by 0.15 to 0.2 eV, and four are on (100), which isn't offered here since its calculated value depends by up to 0.2 eV on where the alloy's cell is cut. The barrier for holes, on which the type of alignment rests, failed its check, and the face's effect, alloys with In or more Al, other substrates and the gaps are unchecked.", "properties": {"barrier for electrons": {"bar": "met", "least_change_taken_as_resolved": "0.2 eV"}}, "failed": {"barrier for holes": "an error in a change of 0.133 eV, against a bar of 0.06 and 0.125 for predicting no change"}}, "warnings": "An alloy is one small ordered cell, the interfaces are undoped, and the atoms don't vibrate. Whether a layer could be grown, or would relax its strain, separate or take another structure, is untested.", "definitions": "The barrier for electrons is the second layer's conduction edge less the first's, and that for holes is the first's valence edge less the second's. Of the four methods, the last is the result, and the only one that the check against measurements speaks of. The substrate only sets the lattice in the plane. Strain is positive under tension, against a lattice that in an alloy is interpolated linearly between calculated ones.", "barriers_from_the_first_layer_into_the_second_eV": {"r²SCAN": {"electrons": -0.241, "holes": -0.011}, "HSE06": {"electrons": -0.262, "holes": -0.016}, "dielectric-dependent hybrid": {"electrons": -0.282, "holes": -0.046}, "that hybrid with spin–orbit coupling": {"electrons": -0.282, "holes": -0.045}}, "calculated_alignment": "between straddling and staggered, as one barrier is under 0.1 eV", "layers": [{"material": "β-Al₀.₇₅Ga₁.₂₅O₃", "is_an_ordered_model_of_an_alloy": true, "strains_along_the_cell_vectors_in_the_plane_percent": [0.0, 0.0], "principal_strains_in_the_plane_percent": [-0.0, 0.0], "strain_along_the_growth_percent": -0.12, "mean_bonds_A": {"Al–O": 1.936, "Ga–O": 1.987, "Ga–O in tetrahedra": 1.843}, "electronic_permittivity_r2scan": 3.45, "share_of_exact_exchange": 0.29, "orbitals_of_the_edges_r2scan": {"valence": {"O 2p": 0.98, "Ga 4p": 0.008}, "conduction": {"O 2s": 0.309, "O 2p": 0.052, "Al 3s": 0.131, "Ga 4s": 0.496, "Ga 4p": 0.011}}, "gap_eV": {"r²SCAN": 3.657, "HSE06": 4.79, "dielectric-dependent hybrid": 5.936, "that hybrid with spin–orbit coupling": 5.937}, "structure_before_relaxing_A": {"symbols": ["O", "O", "O", "O", "O", "O", "O", "O", "O", "O", "O", "O", "Al", "Al", "Al", "Ga", "Ga", "Ga", "Ga", "Ga"], "cell": [[12.086, 0.0, 0.0], [0.0, 2.991, 0.0], [-1.378429, 0.0, 5.569971]], "positions": [[1.842563, 0.0, 0.612697], [7.885563, 1.4955, 0.612697], [5.6404, 0.0, 1.431483], [11.6834, 1.4955, 1.431483], [9.392749, 0.0, 2.434077], [3.349749, 1.4955, 2.434077], [1.314823, 0.0, 3.135894], [7.357823, 1.4955, 3.135894], [5.067172, 0.0, 4.138489], [-0.975828, 1.4955, 4.138489], [8.865009, 0.0, 4.957274], [2.822009, 1.4955, 4.957274], [7.543933, 0.0, 1.748971], [1.500933, 1.4955, 1.748971], [3.163638, 0.0, 3.821], [9.206638, 1.4955, 3.821], [10.715682, 0.0, 1.141844], [4.672682, 1.4955, 1.141844], [-0.008111, 0.0, 4.428127], [6.034889, 1.4955, 4.428127]]}, "structure_after_relaxing_A": {"symbols": ["O", "O", "O", "O", "O", "O", "O", "O", "O", "O", "O", "O", "Al", "Al", "Al", "Ga", "Ga", "Ga", "Ga", "Ga"], "cell": [[12.086, 0.0, 0.0], [0.0, 2.991, 0.0], [-1.407807, 0.0, 5.5634]], "positions": [[1.835889, -0.0, 0.670861], [7.821627, 1.4955, 0.634397], [5.668664, 0.0, 1.426288], [11.758487, 1.4955, 1.457143], [9.334858, -0.0, 2.393443], [3.313077, 1.4955, 2.437972], [1.347938, 0.0, 3.127194], [7.315649, 1.4955, 3.090827], [4.972767, -0.0, 4.112704], [-0.989107, 1.4955, 4.137924], [8.827507, -0.0, 4.968665], [2.811166, 1.4955, 4.903993], [7.50264, 0.0, 1.741779], [1.508095, 1.4955, 1.780607], [3.153061, 0.0, 3.79119], [9.191885, 1.4955, 3.804368], [10.735992, 0.0, 1.164483], [4.650844, 1.4955, 1.124134], [0.026478, 0.0, 4.449962], [5.99441, 1.4955, 4.41607]]}}, {"material": "β-Al₀.₇₅In₀.₂₅GaO₃", "is_an_ordered_model_of_an_alloy": true, "strains_along_the_cell_vectors_in_the_plane_percent": [-1.48, -1.51], "principal_strains_in_the_plane_percent": [-1.51, -1.48], "strain_along_the_growth_percent": 1.13, "mean_bonds_A": {"In–O": 2.125, "Al–O": 1.937, "Ga–O in tetrahedra": 1.841}, "electronic_permittivity_r2scan": 3.49, "share_of_exact_exchange": 0.286, "orbitals_of_the_edges_r2scan": {"valence": {"O 2p": 0.978, "Ga 4p": 0.006}, "conduction": {"O 2s": 0.294, "O 2p": 0.075, "In 5s": 0.156, "Al 3s": 0.117, "Ga 4s": 0.338, "Ga 4p": 0.012}}, "gap_eV": {"r²SCAN": 3.405, "HSE06": 4.512, "dielectric-dependent hybrid": 5.609, "that hybrid with spin–orbit coupling": 5.61}, "structure_before_relaxing_A": {"symbols": ["O", "O", "O", "O", "O", "O", "O", "O", "O", "O", "O", "O", "In", "Al", "Al", "Al", "Ga", "Ga", "Ga", "Ga"], "cell": [[12.086, 0.0, 0.0], [0.0, 2.991, 0.0], [-1.355326, 0.0, 5.683341]], "positions": [[1.845104, 0.0, 0.625168], [7.888104, 1.4955, 0.625168], [5.646337, 0.0, 1.460619], [11.689337, 1.4955, 1.460619], [9.402845, 0.0, 2.48362], [3.359845, 1.4955, 2.48362], [1.32783, 0.0, 3.199721], [7.37083, 1.4955, 3.199721], [5.084337, 0.0, 4.222723], [-0.958663, 1.4955, 4.222723], [8.88557, 0.0, 5.058174], [2.84257, 1.4955, 5.058174], [7.551188, 0.0, 1.784569], [1.508188, 1.4955, 1.784569], [3.179487, 0.0, 3.898772], [9.222487, 1.4955, 3.898772], [10.720418, 0.0, 1.165085], [4.677418, 1.4955, 1.165085], [0.010256, 0.0, 4.518256], [6.053256, 1.4955, 4.518256]]}, "structure_after_relaxing_A": {"symbols": ["O", "O", "O", "O", "O", "O", "O", "O", "O", "O", "O", "O", "In", "Al", "Al", "Al", "Ga", "Ga", "Ga", "Ga"], "cell": [[12.086, 0.0, 0.0], [0.0, 2.991, 0.0], [-1.362178, 0.0, 5.695964]], "positions": [[1.88117, 0.0, 0.699157], [7.988434, 1.4955, 0.472648], [5.453985, 0.0, 1.346653], [11.7829, 1.4955, 1.492427], [9.54166, 0.0, 2.625221], [3.271012, 1.4955, 2.492651], [1.325444, 0.0, 3.17917], [7.447171, 1.4955, 3.373101], [4.96294, -0.0, 4.148763], [-0.924062, 1.4955, 4.298767], [9.032097, 0.0, 5.099073], [2.771359, 1.4955, 4.932235], [7.506257, -0.0, 1.821543], [1.482539, 1.4955, 1.839354], [3.125586, 0.0, 3.817072], [9.331551, 1.4955, 3.993803], [10.764569, 0.0, 1.204187], [4.443136, 1.4955, 1.040071], [0.080276, -0.0, 4.594505], [5.970195, 1.4955, 4.489236]]}}], "superlattice": {"thicknesses_A": {"β-Al₀.₇₅Ga₁.₂₅O₃": 13.9, "β-Al₀.₇₅In₀.₂₅GaO₃": 14.2}, "atoms_held": [1, 4, 7, 10, 13, 16, 19, 21, 23, 25, 26, 28, 31, 34, 37, 39, 41, 44, 46, 48, 51, 53, 54, 56, 58, 60, 63, 66, 69, 72, 75, 78, 80, 82, 85, 88, 91, 93, 95, 98], "structure_before_relaxing_A": {"symbols": ["O", "O", "O", "O", "O", "O", "O", "O", "O", "O", "O", "O", "O", "O", "O", "O", "O", "O", "O", "O", "O", "O", "O", "O", "O", "O", "O", "O", "O", "O", "Al", "Al", "Al", "Al", "Al", "Al", "Al", "Al", "Ga", "Ga", "Ga", "Ga", "Ga", "Ga", "Ga", "Ga", "Ga", "Ga", "Ga", "Ga", "O", "O", "O", "O", "O", "O", "O", "O", "O", "O", "O", "O", "O", "O", "O", "O", "O", "O", "O", "O", "O", "O", "O", "O", "O", "O", "O", "O", "O", "O", "In", "In", "Al", "Al", "Al", "Al", "Al", "Al", "Al", "Al", "Ga", "Ga", "Ga", "Ga", "Ga", "Ga", "Ga", "Ga", "Ga", "Ga"], "cell": [[12.086, 0.0, 0.0], [0.0, 2.991, 0.0], [5.161038, 0.0, 28.14841]], "positions": [[1.835889, 0.0, 0.670861], [12.514082, 0.0, 6.234261], [11.106275, 0.0, 11.797661], [7.821627, 1.4955, 0.634397], [6.41382, 1.4955, 6.197797], [5.006013, 1.4955, 11.761197], [5.668664, 0.0, 1.426288], [4.260857, 0.0, 6.989688], [2.85305, 0.0, 12.553088], [11.758487, 1.4955, 1.457143], [10.35068, 1.4955, 7.020543], [8.942873, 1.4955, 12.583943], [9.334858, 0.0, 2.393443], [7.927051, 0.0, 7.956843], [6.519244, 0.0, 13.520243], [3.313077, 1.4955, 2.437972], [1.90527, 1.4955, 8.001372], [12.583463, 1.4955, 13.564772], [1.347938, 0.0, 3.127194], [12.026131, 0.0, 8.690594], [7.315649, 1.4955, 3.090827], [5.907842, 1.4955, 8.654227], [4.972767, 0.0, 4.112704], [3.56496, 0.0, 9.676104], [11.096893, 1.4955, 4.137924], [9.689086, 1.4955, 9.701324], [8.827507, 0.0, 4.968665], [7.4197, 0.0, 10.532065], [2.811166, 1.4955, 4.903993], [13.489359, 1.4955, 10.467393], [7.50264, 0.0, 1.741779], [6.094833, 0.0, 7.305179], [4.687026, 0.0, 12.868579], [1.508095, 1.4955, 1.780607], [12.186288, 1.4955, 7.344007], [10.778481, 1.4955, 12.907407], [3.153061, 0.0, 3.79119], [1.745254, 0.0, 9.35459], [9.191885, 1.4955, 3.804368], [7.784078, 1.4955, 9.367768], [10.735992, 0.0, 1.164483], [9.328185, 0.0, 6.727883], [7.920378, 0.0, 12.291283], [4.650844, 1.4955, 1.124134], [3.243037, 1.4955, 6.687534], [13.92123, 1.4955, 12.250934], [12.112478, 0.0, 4.449962], [10.704671, 0.0, 10.013362], [5.99441, 1.4955, 4.41607], [4.586603, 1.4955, 9.97947], [9.766564, 0.0, 17.455639], [8.404386, 0.0, 23.151603], [3.787828, 1.4955, 17.22913], [14.51165, 1.4955, 22.925094], [13.339379, 0.0, 18.103135], [11.977201, 0.0, 23.799099], [7.582294, 1.4955, 18.248909], [6.220116, 1.4955, 23.944873], [5.341054, 0.0, 19.381703], [16.064876, 0.0, 25.077667], [11.156406, 1.4955, 19.249133], [9.794228, 1.4955, 24.945097], [10.573016, 0.0, 14.239688], [9.210838, 0.0, 19.935652], [7.84866, 0.0, 25.631616], [4.608743, 1.4955, 14.433619], [15.332565, 1.4955, 20.129583], [13.970387, 1.4955, 25.825547], [14.210512, 0.0, 15.209281], [12.848334, 0.0, 20.905245], [11.486156, 0.0, 26.601209], [8.32351, 1.4955, 15.359285], [6.961332, 1.4955, 21.055249], [5.599154, 1.4955, 26.751213], [6.193669, 0.0, 16.159591], [4.831491, 0.0, 21.855555], [15.555313, 0.0, 27.551519], [12.018931, 1.4955, 15.992753], [10.656753, 1.4955, 21.688717], [9.294575, 1.4955, 27.384681], [15.391651, 0.0, 18.578025], [14.029473, 0.0, 24.273989], [9.367933, 1.4955, 18.595836], [8.005755, 1.4955, 24.2918], [12.373158, 0.0, 14.87759], [11.01098, 0.0, 20.573554], [9.648802, 0.0, 26.269518], [6.493123, 1.4955, 15.054321], [5.130945, 1.4955, 20.750285], [15.854767, 1.4955, 26.446249], [6.563963, 0.0, 17.960669], [5.201785, 0.0, 23.656633], [12.32853, 1.4955, 17.796553], [10.966352, 1.4955, 23.492517], [9.327848, 0.0, 15.655023], [7.96567, 0.0, 21.350987], [6.603492, 0.0, 27.046951], [3.131767, 1.4955, 15.549754], [13.855589, 1.4955, 21.245718], [12.493411, 1.4955, 26.941682]]}, "structure_after_relaxing_A": {"symbols": ["O", "O", "O", "O", "O", "O", "O", "O", "O", "O", "O", "O", "O", "O", "O", "O", "O", "O", "O", "O", "O", "O", "O", "O", "O", "O", "O", "O", "O", "O", "Al", "Al", "Al", "Al", "Al", "Al", "Al", "Al", "Ga", "Ga", "Ga", "Ga", "Ga", "Ga", "Ga", "Ga", "Ga", "Ga", "Ga", "Ga", "O", "O", "O", "O", "O", "O", "O", "O", "O", "O", "O", "O", "O", "O", "O", "O", "O", "O", "O", "O", "O", "O", "O", "O", "O", "O", "O", "O", "O", "O", "In", "In", "Al", "Al", "Al", "Al", "Al", "Al", "Al", "Al", "Ga", "Ga", "Ga", "Ga", "Ga", "Ga", "Ga", "Ga", "Ga", "Ga"], "cell": [[12.086, 0.0, 0.0], [0.0, 2.991, 0.0], [5.161038, 0.0, 28.14841]], "positions": [[1.837503, -0.0, 0.65315], [12.514082, 0.0, 6.234261], [11.092792, 0.0, 11.806068], [7.804759, 1.4955, 0.640867], [6.41382, 1.4955, 6.197797], [5.041576, 1.4955, 11.787899], [5.65649, -0.0, 1.387962], [4.260857, 0.0, 6.989688], [2.891151, 0.0, 12.594668], [11.757292, 1.4955, 1.472246], [10.35068, 1.4955, 7.020543], [8.927369, 1.4955, 12.59308], [9.332643, 0.0, 2.380644], [7.927051, 0.0, 7.956843], [6.556995, 0.0, 13.621711], [3.312303, 1.4955, 2.424206], [1.90527, 1.4955, 8.001372], [12.584849, 1.4955, 13.56063], [1.349842, -0.0, 3.12413], [12.026131, 0.0, 8.690594], [7.310522, 1.4955, 3.088283], [5.907842, 1.4955, 8.654227], [4.974777, 0.0, 4.102068], [3.56496, 0.0, 9.676104], [11.095642, 1.4955, 4.143881], [9.689086, 1.4955, 9.701324], [8.827507, 0.0, 4.968665], [7.418879, 0.0, 10.544599], [2.811166, 1.4955, 4.903993], [13.505445, 1.4955, 10.481342], [7.490594, 0.0, 1.752168], [6.094833, 0.0, 7.305179], [4.746145, 0.0, 12.917239], [1.504656, 1.4955, 1.768611], [12.186288, 1.4955, 7.344007], [10.756691, 1.4955, 12.917264], [3.151213, -0.0, 3.784907], [1.745254, 0.0, 9.35459], [9.197559, 1.4955, 3.799168], [7.784078, 1.4955, 9.367768], [10.742101, 0.0, 1.14398], [9.328185, 0.0, 6.727883], [7.903051, 0.0, 12.319089], [4.629365, 1.4955, 1.087658], [3.243037, 1.4955, 6.687534], [13.948278, 1.4955, 12.264879], [12.112478, 0.0, 4.449962], [10.701376, 0.0, 10.020378], [5.99441, 1.4955, 4.41607], [4.594138, 1.4955, 9.998931], [9.744388, 0.0, 17.440854], [8.404386, 0.0, 23.151603], [3.807269, 1.4955, 17.215426], [14.51165, 1.4955, 22.925094], [13.339379, 0.0, 18.103135], [11.972848, 0.0, 23.786501], [7.582294, 1.4955, 18.248909], [6.226404, 1.4955, 23.958159], [5.341054, 0.0, 19.381703], [16.048564, 0.0, 25.057047], [11.156406, 1.4955, 19.249133], [9.806988, 1.4955, 24.960327], [10.594814, 0.0, 14.262453], [9.210838, 0.0, 19.935652], [7.873852, -0.0, 25.653821], [4.592105, 1.4955, 14.275478], [15.332565, 1.4955, 20.129583], [13.958485, 1.4955, 25.846179], [14.232223, 0.0, 15.255398], [12.848334, 0.0, 20.905245], [11.534086, -0.0, 26.609547], [8.274853, 1.4955, 15.313736], [6.961332, 1.4955, 21.055249], [5.571508, 1.4955, 26.722294], [6.149825, -0.0, 16.13183], [4.831491, 0.0, 21.855555], [15.51393, 0.0, 27.510885], [12.027212, 1.4955, 16.001399], [10.656753, 1.4955, 21.688717], [9.380711, 1.4955, 27.438057], [15.391651, 0.0, 18.578025], [14.006024, -0.0, 24.279422], [9.367933, 1.4955, 18.595836], [8.02181, 1.4955, 24.300329], [12.403535, 0.0, 14.905603], [11.01098, 0.0, 20.573554], [9.689578, -0.0, 26.304396], [6.419922, 1.4955, 15.00956], [5.130945, 1.4955, 20.750285], [15.833817, 1.4955, 26.407832], [6.554854, -0.0, 17.942769], [5.201785, 0.0, 23.656633], [12.336867, 1.4955, 17.799579], [10.966352, 1.4955, 23.492517], [9.296849, 0.0, 15.640007], [7.96567, 0.0, 21.350987], [6.580927, -0.0, 27.010959], [3.187984, 1.4955, 15.506223], [13.855589, 1.4955, 21.245718], [12.517205, 1.4955, 27.02773]]}}, "run_times": ["r²SCAN relaxation of a strained layer in the DFT code, 2 runs (20 atoms): 28 to 31 s each on 16 vCPUs (AMD EPYC).", "r²SCAN bands and permittivity of a strained layer in the DFT code, 2 runs (20 atoms): 77 to 138 s each on 16 vCPUs (AMD EPYC, Intel Xeon).", "r²SCAN, HSE06, dielectric-dependent hybrid and spin–orbit levels of a strained layer in the DFT code, 2 runs (20 atoms): 68 to 105 s each on 16 vCPUs (AMD EPYC, Intel Xeon).", "r²SCAN relaxation of the superlattice (100 atoms): 59 s on 16 vCPUs (AMD EPYC)."]}